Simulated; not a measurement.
{"formula": "Ba3CoSn2O9", "space_group": "P-3m1", "property": "electric field gradients and quadrupole couplings", "method": {"name": "r²SCAN+U (U = 2.3 eV on Co)", "program": "dft", "known_error": "In our tests on 74 crystals, none a known magnet or with a U, 83 quadrupole couplings lay typically 10% from the measured ones, but small ones can be far off, and in four salts with nearly degenerate d orbitals Fe's Mössbauer splittings were mostly 1.6 to 3 times too large."}, "notes": ["The gradients are for atoms at rest. Vzz is the tensor's principal value of largest size. A coupling is the size of eQVzz/h, for the isotope's tabulated quadrupole moment Q (Stone, IAEA, INDC(NDS)-0833, 2021). A site's number counts its element's sites in the structure's order.", "Spin–orbit coupling is left out, which can move the gradients at and beside Sn. In our tests it moved some heavy elements' by next to nothing, and Bi's in Bi₂Se₃ by over half.", "The remaining notes are on the crystal's structure and ground state.", "In our tests on oxides, the gap in r²SCAN with a U missed measured ones by 0.5 eV on average, and was about as often too wide as too narrow.", "r²SCAN+U can choose the wrong magnetic order, or give one to a crystal that really has none."], "caution": "The crystal's structure or ground state is in some doubt; see the notes after the results.", "values": {"sites": {"Ba1": {"Vzz_1e21_V_per_m2": -0.136, "asymmetry": 0.54, "isotope": "137Ba", "quadrupole_coupling_size_MHz": 0.775, "highest_NQR_line_MHz": 0.406}, "Ba2": {"Vzz_1e21_V_per_m2": 0.22, "asymmetry": 0.06, "isotope": "137Ba", "quadrupole_coupling_size_MHz": 1.24, "highest_NQR_line_MHz": 0.622}, "Co": {"Vzz_1e21_V_per_m2": 0.22, "asymmetry": 0.66, "Vzz_axis": "at 28° to its shortest bond (to O)", "isotope": "59Co", "quadrupole_coupling_size_MHz": 2.28, "highest_NQR_line_MHz": 0.466}, "Sn": {"Vzz_1e21_V_per_m2": -0.5, "asymmetry": 0.78}, "O1": {"Vzz_1e21_V_per_m2": 10.7, "asymmetry": 0.0, "isotope": "17O", "quadrupole_coupling_size_MHz": 6.62, "highest_NQR_line_MHz": 1.99}, "O2": {"Vzz_1e21_V_per_m2": 10.0, "asymmetry": 0.0, "isotope": "17O", "quadrupole_coupling_size_MHz": 6.19, "highest_NQR_line_MHz": 1.86}}}, "structure": {"cell": {"a": 5.767, "c": 7.069}, "sites": [["Ba", "1a", 0, 0, 0], ["Ba", "2d", "1/3", "2/3", 0.3385], ["Co", "1b", 0, 0, 0.5], ["Sn", "2d", "1/3", "2/3", 0.8301], ["O", "3e", 0.5, 0, 0], ["O", "6i", 0.1628, 0.8372, 0.6615]], "relaxed_in": "r²SCAN+U (U = 2.3 eV on Co)", "starting_structure": "a calculated one from the Alexandria database"}, "ground_state": {"method": "r²SCAN+U", "program": "dft", "energy_above_hull_meV_per_atom": 93, "magnetic_order": "antiferromagnetic", "kind_of_order_is_decided_in_this_method": false}, "notes_on_the_results": {"notes": ["By Löwdin's projections, Co's d orbitals hold 6.75 electrons, and dxy + dx²−y² − (dxz + dyz)/2 − dz² is 0.00, with z along the axis of Vzz. These counts move charge from anions to cations, so they compare only between sites with like neighbours, and to about 0.03 electron. A positive imbalance makes Vzz more positive, but uneven p orbitals, which aren't counted, often outweigh it.", "The gradients are those of the magnetic state, whose order, uneven filling of the orbitals or slight distortion can give a site a gradient or an asymmetry that the structure's symmetry forbids. Where it makes a site's atoms differ, the largest is given. Vzz runs from +9.63 to +10.00 at O2. An NQR line leaves out the hyperfine field of that order, which would split it.", "The remaining notes are on the crystal's structure and ground state.", "A non-collinear magnetic order, of which none was calculated, is likely to be lower."]}, "run_times": {"this_property": ["r²SCAN+U single point with electric field gradients (30 atoms, 96 k-points, spin-polarised): 63 s on 16 vCPUs (AMD EPYC).", "r²SCAN+U single point (30 atoms, 96 k-points, spin-polarised): 85 s on 16 vCPUs (AMD EPYC).", "Together these used 39 vCPU-minutes."]}}